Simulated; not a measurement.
{"formula": "C6H11Cl2N3O10", "space_group": "P-1", "property": "Bader charges", "method": {"name": "r²SCAN+rVV10, with Bader's analysis of the density", "program": "our DFT code", "known_error": "In our tests on over 100 crystals, our DFT code's and VASP's mean charges of an element differed by 0.01 e in the median, and by about 0.3 e at most, in perchlorates, where our DFT code's match a calculation with all the electrons."}, "notes": ["Sites are numbered by element in the order of the structure's list, and are given only where an element's atoms differ by 0.05 e or more.", "A Bader charge is not an oxidation state: in a salt it's usually smaller, and in an alloy it also counts how the atoms share the space.", "Our own script averages the atoms' charges, and gives any maximum of the density on a bond between two like atoms of a non-metal or metalloid to those atoms.", "The remaining notes are on the crystal's structure and ground state.", "In a crystal of molecules, the gap in r²SCAN+rVV10 was typically 35 to 45% narrower than by G₀W₀ in our tests."], "structure": {"cell": {"a": 7.251, "b": 8.244, "c": 10.907, "alpha": 81.34, "beta": 89.41, "gamma": 74.74}, "sites": [["C", "2i", 0.0458, 0.2158, 0.4859], ["C", "2i", 0.0911, 0.6761, 0.4533], ["C", "2i", 0.1297, 0.2983, 0.7105], ["C", "2i", 0.142, 0.3603, 0.8314], ["C", "2i", 0.2264, 0.1466, 0.5411], ["C", "2i", 0.27, 0.1886, 0.6545], ["H", "2i", 0.0096, 0.1871, 0.3972], ["H", "2i", 0.1494, 0.5661, 0.2959], ["H", "2i", 0.2372, 0.62, 0.487], ["H", "2i", 0.2078, 0.7618, 0.0164], ["H", "2i", 0.2173, 0.7281, 0.88], ["H", "2i", 0.2366, 0.3056, 0.0783], ["H", "2i", 0.2836, 0.4839, -0.0017], ["H", "2i", 0.3338, 0.0606, 0.495], ["H", "2i", 0.4121, 0.1366, 0.696], ["H", "2i", 0.4153, 0.1914, 0.8822], ["H", "2i", 0.4654, 0.3096, 0.0409], ["O", "2i", 0.0085, 0.468, 0.8641], ["O", "2i", 0.0847, 0.8905, 0.1284], ["O", "2i", 0.0891, 0.1661, 0.1628], ["O", "2i", 0.252, 0.9244, 0.3042], ["O", "2i", 0.2859, 0.6934, 0.9596], ["O", "2i", 0.2847, 0.6436, 0.7086], ["O", "2i", 0.3696, 0.9799, 0.1024], ["O", "2i", 0.3952, 0.4988, 0.2268], ["O", "2i", 0.4667, 0.3637, 0.4348], ["O", "2i", 0.5094, 0.802, 0.7273], ["N", "2i", 0.0449, 0.6384, 0.345], ["N", "2i", 0.3055, 0.2914, 0.8988], ["N", "2i", 0.3218, 0.3501, 0.0121], ["Cl", "2i", 0.1989, 0.9895, 0.1759], ["Cl", "2i", 0.4828, 0.6471, 0.6926]], "relaxed_in": "r²SCAN+rVV10", "starting_structure": "a measured one from the Crystallography Open Database"}, "values": {"mean_charges_e": {"C": 0.45, "H": 0.41, "O": -1.08, "N": -1.02, "Cl": 3.31}, "charges_of_unlike_sites_e": {"C1": 0.03, "C2": 0.51, "C3": 0.49, "C4": 1.62, "C5": 0.02, "C6": 0.05, "H1": 0.15, "H2": 0.54, "H3": 0.19, "H4": 0.64, "H5": 0.63, "H6": 0.52, "H7": 0.55, "H8": 0.12, "H9": 0.14, "H10": 0.54, "H11": 0.54, "O1": -1.2, "O2": -1.05, "O3": -1.04, "O4": -1.06, "O5": -1.23, "O6": -1.05, "O7": -1.05, "O8": -1.03, "O9": -1.06, "O10": -1.06, "N1": -1.35, "N2": -0.91, "N3": -0.79}, "mean_basin_volumes_Å3": {"C": 9.6, "H": 3.3, "O": 16.4, "N": 12.0, "Cl": 5.5}}, "ground_state": {"method": "r²SCAN+rVV10", "program": "our DFT code", "energy_above_hull_meV_per_atom": 677, "magnetic_order": "none"}, "run_times": {"this_property": ["Our DFT code, r²SCAN+rVV10 single point with Bader charges (64 atoms, 64 k-points): 60 s on 16 vCPUs (Intel Xeon)."]}}